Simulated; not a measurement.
{"formula": "Ba8Au5", "space_group": "C2/m", "property": "electric field gradients and quadrupole couplings", "method": {"name": "r²SCAN", "program": "dft", "known_error": "These runs use's own PAW data, which differ from the ground state's."}, "notes": ["The gradients are for atoms at rest. Vzz is the tensor's principal value of largest size. A coupling is the size of eQVzz/h, for the isotope's tabulated quadrupole moment Q (Stone, IAEA, INDC(NDS)-0833, 2021). A site's number counts its element's sites in the structure's order.", "Spin–orbit coupling is left out, which can move the gradients at and beside Au. In our tests it moved some heavy elements' by next to nothing, and Bi's in Bi₂Se₃ by over half."], "caution": "Some of these results are doubtful; see the notes after them.", "structure": {"cell": {"a": 15.267, "b": 9.492, "c": 11.201, "beta": 132.64}, "sites": [["Ba", "4i", 0.0303, 0, 0.3267], ["Ba", "4i", 0.468, 0, 0.667], ["Ba", "8j", 0.2123, 0.2449, 0.1651], ["Au", "2a", 0, 0, 0], ["Au", "4h", 0, 0.2509, 0.5], ["Au", "4i", 0.2546, 0, -0.0001]], "relaxed_in": "r²SCAN", "starting_structure": "a calculated one from the Alexandria database"}, "values": {"sites": {"Ba1": {"Vzz_1e21_V_per_m2": -4.59, "asymmetry": 0.01, "isotope": "137Ba", "quadrupole_coupling_size_MHz": 26.2, "highest_NQR_line_MHz": 13.1}, "Ba2": {"Vzz_1e21_V_per_m2": -0.55, "asymmetry": 0.82, "isotope": "137Ba", "quadrupole_coupling_size_MHz": 3.14, "highest_NQR_line_MHz": 1.74}, "Ba3": {"Vzz_1e21_V_per_m2": -4.34, "asymmetry": 0.13, "isotope": "137Ba", "quadrupole_coupling_size_MHz": 24.8, "highest_NQR_line_MHz": 12.4}, "Au1": {"Vzz_1e21_V_per_m2": -2.95, "asymmetry": 0.62, "Vzz_axis": "at 63° to its shortest bond (to Ba)", "isotope": "197Au", "quadrupole_coupling_size_MHz": 39.0, "highest_NQR_line_MHz": 20.7}, "Au2": {"Vzz_1e21_V_per_m2": 5.32, "asymmetry": 0.79, "Vzz_axis": "at 53° to its shortest bond (to Ba)", "isotope": "197Au", "quadrupole_coupling_size_MHz": 70.4, "highest_NQR_line_MHz": 38.7}, "Au3": {"Vzz_1e21_V_per_m2": 2.28, "asymmetry": 0.56, "Vzz_axis": "towards a neighbouring Ba", "isotope": "197Au", "quadrupole_coupling_size_MHz": 30.1, "highest_NQR_line_MHz": 15.8}}}, "ground_state": {"method": "r²SCAN", "program": "dft", "energy_above_hull_meV_per_atom": 16, "magnetic_order": "none"}, "notes_on_the_results": {"notes": ["At Au1, a coarser mesh of k-points changes the gradient by 13%.", "At Au3, a coarser mesh of k-points changes the gradient by 9%.", "By Löwdin's projections in the DFT code, Au1's d orbitals hold 9.73 electrons, and dxy + dx²−y² − (dxz + dyz)/2 − dz² is 0.00, with z along the axis of Vzz; Au2's d orbitals hold 9.70 electrons, and dxy + dx²−y² − (dxz + dyz)/2 − dz² is −0.01, with z along the axis of Vzz; Au3's d orbitals hold 9.70 electrons, and dxy + dx²−y² − (dxz + dyz)/2 − dz² is 0.00, with z along the axis of Vzz. These counts move charge from anions to cations, so they compare only between sites with like neighbours, and to about 0.03 electron. A positive imbalance makes Vzz more positive, but uneven p orbitals, which aren't counted, often outweigh it.", "The gradient at Au1, Au2 and Au3 is less sure than the known error says. Those of linear gold(I) were 11 to 38% too small, and those of square-planar gold(III) up to 1.9 mm/s off, most of all where the measured one is near zero.", "At Ba1, Ba2 and Ba3, a coarser mesh of k-points may change the gradient by up to a quarter, or by 0.04 × 10²¹ V/m² where it is small.", "Where the asymmetry is near 1, Vzz's sign and axis say little."]}, "run_times": {"this_property": ["r²SCAN single point with electric field gradients (13 atoms, 7×7×7 k-mesh): 33 s on 16 vCPUs (Intel Xeon).", "r²SCAN single point with electric field gradients on a coarser k-mesh as a check (13 atoms, 180 k-points): 2.2 min on 4 vCPUs (Intel Xeon).", "r²SCAN single point (13 atoms, 180 k-points): 29 s on 16 vCPUs (AMD EPYC).", "Together these used 25 vCPU-minutes."]}}